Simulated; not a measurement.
{"formula": "Cu2As2O7", "space_group": "C2/m", "property": "dielectric response", "method": {"name": "r²SCAN finite displacements for the vibrations and the Born charges, by forces and Berry phases, and HSE06 perturbation theory for the electronic permittivity, at 0 K, in its magnetic order", "program": "dft", "known_error": "In our tests of this method on magnetic insulators in which HSE06 gave a value, most of them with a U, the electronic permittivity was typically 5% from the measured one (12 crystals, whose mean errors reached 10%), and the static one typically 7% (15, many measured at room temperature, whose mean errors reached 21%)."}, "notes": ["Perturbation theory here doesn't take r²SCAN with spin, so the electronic permittivity is HSE06's, on the same structure.", "The indices and the reflectance, at normal incidence, hold well below the gap and above the vibrations, and the polarisability is by Clausius and Mossotti's relation. A single permittivity is a mean over directions, and the single index and the reflectance follow from the mean electronic permittivity. The principal indices are listed lowest first, and the birefringence is their spread.", "Tensors have x along a and y in the plane of a and b, and a Born tensor is that of the atom at its site's listed position, with a row for each direction of the field. An element's sites are numbered in the structure's order.", "The listed frequencies are harmonic, at Γ and transverse, with each degenerate set given once, and a negative one is imaginary. Stability away from Γ wasn't calculated.", "The remaining notes are on the crystal's structure and ground state.", "A real form can lie above another if it is made at high pressure or temperature. DFT can also misrank two forms, as r²SCAN puts rutile above anatase, and hcp Co above bcc.", "r²SCAN can choose the wrong magnetic order, or give one to a crystal that really has none."], "caution": "Some of these results are doubtful; see the notes after them.", "values": {"static_permittivity": null, "electronic_permittivity": 3.43, "ionic_permittivity": null, "refractive_index": 1.85, "principal_refractive_indices": [1.757, 1.887, 1.904], "birefringence": 0.147, "reflectance_below_the_gap": 0.089, "electronic_polarisability_Å3_per_formula_unit": 14.5, "static_permittivity_tensor": null, "electronic_permittivity_tensor": [[3.18, 0, 0.19], [0, 3.63, 0], [0.19, 0, 3.47]], "born_charges_e": [{"site": "Cu", "mean": 2.2, "tensor": [[1.8, 0, 0.28], [0, 2.71, 0], [0.39, 0, 2.09]]}, {"site": "As", "mean": 4.1, "tensor": [[4.09, 0, 0.25], [0, 3.94, 0], [-0.18, 0, 4.28]]}, {"site": "O1", "mean": -2.13, "tensor": [[-4.04, 0, 0.83], [0, -1.03, 0], [0.85, 0, -1.33]]}, {"site": "O2", "mean": -1.88, "tensor": [[-1.35, 0, -0.72], [0, -1.76, 0], [-0.6, 0, -2.52]]}, {"site": "O3", "mean": -1.68, "tensor": [[-1.26, 0.13, -0.11], [0.1, -2.19, 0.73], [-0.02, 0.75, -1.59]]}], "infrared_active_frequencies_cm-1": [-77, -56, 109, 168, 249, 271, 289, 308, 405, 420, 507, 764, 838, 869, 957], "permittivity_that_each_adds": null, "other_optical_frequencies_cm-1": [63, 138, 150, 177, 262, 272, 275, 342, 371, 409, 478, 479, 829, 873, 879], "highest_polar_longitudinal_frequency_cm-1": 1029}, "structure": {"cell": {"a": 7.231, "b": 8.247, "c": 4.89, "beta": 111.35}, "sites": [["Cu", "4g", 0, 0.3136, 0], ["As", "4i", 0.2061, 0, 0.4049], ["O", "2c", 0, 0, 0.5], ["O", "4i", 0.3982, 0, 0.7334], ["O", "8j", 0.2072, 0.1676, 0.2158]], "relaxed_in": "r²SCAN", "starting_structure": "a calculated one from the Materials Project"}, "ground_state": {"method": "r²SCAN", "program": "dft", "energy_above_hull_meV_per_atom": 12, "magnetic_order": "antiferromagnetic"}, "notes_on_the_results": {"notes": ["The static permittivity is too unsure to count as a result. A vibration at Γ is imaginary, at 77i cm⁻¹, so in r²SCAN the crystal would distort, unless zero-point motion or heat holds it. The ions' response holds only at a minimum. Moving the atoms along the vibration at 77i cm⁻¹ would lower the space group to C2. From the electrons and the real vibrations alone, the static permittivity would be 7.30 along b, and from 6.63 to 8.47 in the plane of a and c, with a mean of 7.47. That leaves out a polar vibration that came out imaginary or at zero, so a real crystal's value may be far higher for a field along that vibration's dipole.", "The lowest optical vibration's kinetic energy is 93% O, and the highest one's 97% O.", "By site, the lowest vibration's kinetic energy is 69% O1 and 23% O3.", "Where the gap without exact exchange is narrow or closed, as it is here, HSE06's electronic permittivity can be far off.", "The structure's symmetry forbids piezoelectricity.", "For comparison, the crystal was relaxed again and calculated wholly in PBEsol, with a U of 7 eV on Cu. Its volume there is 0.3% smaller. Its gap on the k-mesh is then 2.03 eV. That gives a mean electronic permittivity of 4.29 and no firm static one, with the lowest vibration at 90i cm⁻¹. That relaxation, and any run in PBEsol with phonons or Berry phases, count in this record's times, but not in its values.", "The remaining notes are on the crystal's structure and ground state.", "Another structure of this formula, a measured one (COD 4505377) in space group C2/c, lies 10 meV per atom below the crystal.", "Without a U, the gap in r²SCAN of a compound with moments on an open d shell can be several times too narrow."]}, "run_times": {"this_property": ["r²SCAN finite-difference Γ-point phonons with their ground state (22 atoms, 60 k-points, spin-polarised): 27 min on 16 vCPUs (AMD EPYC).", "r²SCAN single point with Berry-phase polarisation, 20 runs (22 atoms, 96 k-points, spin-polarised): 79 s to 2.9 min each on 16 vCPUs (AMD EPYC), summing to 46 min.", "HSE06 single point (22 atoms, 20 k-points, spin-polarised): 37 s on 16 vCPUs (AMD EPYC).", "HSE06 DFPT permittivity and Born charges with their ground state (22 atoms, 20 k-points, further k-points of its own for the field's response, spin-polarised): 4.0 min on 32 vCPUs (AMD EPYC).", "PBEsol+U single point, 4 runs (22 atoms, spin-polarised): from 9 s (20 k-points, light settings) to 16 s (40 k-points) on 4 vCPUs (AMD EPYC), summing to 49 s.", "PBEsol+U single point (22 atoms, 144 k-points, spin-polarised): 17 s on 16 vCPUs (AMD EPYC).", "PBEsol+U search for the lowest filling of the orbitals, 2 runs (22 atoms, 12 k-points, spin-polarised, light settings): 7 to 11 s each on 4 vCPUs (AMD EPYC).", "PBEsol+U relaxation (22 atoms, 40 k-points, spin-polarised, 7 steps): 18 s on 16 vCPUs (AMD EPYC).", "PBEsol+U single point with band energies, 3 runs (22 atoms, 144 k-points, spin-polarised): from 18 s (bands at 41 k-points) to 20 s (bands at 20 k-points) on 16 vCPUs, summing to 57 s.", "PBEsol+U DFPT Γ-point phonons, permittivity and Born charges with their ground state (22 atoms, 60 k-points, further k-points of its own for the field's response, spin-polarised): 2.2 min on 16 vCPUs (AMD EPYC).", "Together these used 23 vCPU-hours."]}}